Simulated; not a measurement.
{"formula": "Y4CrOS6", "space_group": "Pmn2_1", "property": "infrared spectrum", "method": {"name": "r²SCAN, from the harmonic vibrations at Γ and the Born charges, with those charges from Berry phases, and with the electronic permittivity in HSE06", "program": "dft", "known_error": "In our tests of r²SCAN on 200 measured infrared and Raman lines of 41 crystals, half of the frequencies were within 1.6% and nine in ten within 7%, soft ones worst, but no intensity was compared with a measurement; none of those tests was on a magnet."}, "notes": ["In our tests HSE06's electronic permittivity was 5% below the measured one in MnO, and 7 to 25% below PBEsol+U's in four oxides.", "By symmetry, the optical modes are 30A2, seen in Raman spectra alone; and 41A1 + 29B1 + 41B2, seen in both Raman and infrared spectra.", "Only a few kinds of bond are examined in naming a mode's motion, so it may also stretch others.", "The lines are at their harmonic, transverse frequencies, and a negative one is imaginary. Stability away from Γ wasn't calculated. Intensities are areas, averaged over directions and for a mole of the formula as it's written. A relative one has the largest as 100, and is null where symmetry forbids the line. Brackets give the direction of the field that is absorbed. Only the main shares of the kinetic energy are given.", "The remaining notes are on the crystal's structure and ground state.", "r²SCAN can choose the wrong magnetic order, or give one to a crystal that really has none.", "r²SCAN puts the magnetic metals Cr, Fe and Co too low in energy beside many of their compounds, so this crystal's energy above the hull may be too high."], "caution": "Some of these results are doubtful; see the notes after them.", "structure": {"cell": {"a": 9.067, "b": 15.716, "c": 6.538}, "sites": [["Y", "2a", 0, 0.0496, 0], ["Y", "2a", 0, 0.45, 0.4601], ["Y", "2a", 0, 0.5836, 0.9908], ["Y", "2a", 0, 0.8996, 0.5306], ["Y", "4b", 0.1999, 0.6506, 0.4628], ["Y", "4b", 0.2072, 0.8545, 0.9946], ["Cr", "2a", 0, 0.252, 0.8199], ["Cr", "2a", 0, 0.2531, 0.3192], ["O", "2a", 0, 0.5823, 0.3333], ["O", "2a", 0, 0.9162, 0.8688], ["S", "2a", 0, 0.1256, 0.6175], ["S", "2a", 0, 0.3772, 0.0533], ["S", "2a", 0, 0.7171, 0.7374], ["S", "2a", 0, 0.7779, 0.2473], ["S", "4b", 0.1858, 0.1873, 0.0983], ["S", "4b", 0.187, 0.3113, 0.5658], ["S", "4b", 0.1942, 0.9818, 0.2902], ["S", "4b", 0.2008, 0.5176, 0.7358]], "relaxed_in": "r²SCAN", "starting_structure": "a guess, made by putting other elements into another crystal's structure, and relaxing or resizing it with learned potentials"}, "values": {"infrared_active_lines": 111, "strongest_line_cm-1": null, "as_calculated_for_the_unstable_structure": {"strongest_line_cm-1": 205, "its_intensity_km_per_mol": 736, "total_intensity_km_per_mol": 7796, "highest_polar_longitudinal_frequency_cm-1": 472, "lines": [{"frequency_cm-1": -56, "symmetry": "A2", "relative_intensity": null, "raman_active": true, "kinetic_energy": "Y 53%, S 45%"}, {"frequency_cm-1": -55, "symmetry": "B1 (∥ a)", "relative_intensity": 0, "raman_active": true, "kinetic_energy": "S 58%, Y 38%"}, {"frequency_cm-1": 23, "symmetry": "A1 (∥ c)", "relative_intensity": 0, "raman_active": true, "kinetic_energy": "Y 80%, S 20%"}, {"frequency_cm-1": 41, "symmetry": "B2 (∥ b)", "relative_intensity": 0, "raman_active": true, "kinetic_energy": "Y 70%, S 25%"}, {"frequency_cm-1": 47, "symmetry": "A2", "relative_intensity": null, "raman_active": true, "kinetic_energy": "Y 73%, S 24%"}, {"frequency_cm-1": 47, "symmetry": "A1 (∥ c)", "relative_intensity": 0, "raman_active": true, "kinetic_energy": "Y 77%, S 21%"}, {"frequency_cm-1": 53, "symmetry": "B1 (∥ a)", "relative_intensity": 0, "raman_active": true, "kinetic_energy": "Y 66%, S 27%"}, {"frequency_cm-1": 59, "symmetry": "A2", "relative_intensity": null, "raman_active": true, "kinetic_energy": "Y 64%, S 32%"}, {"frequency_cm-1": 64, "symmetry": "A2", "relative_intensity": null, "raman_active": true, "kinetic_energy": "Y 45%, S 37%, Cr 17%"}, {"frequency_cm-1": 65, "symmetry": "A1 (∥ c)", "relative_intensity": 0, "raman_active": true, "kinetic_energy": "Y 79%, S 18%"}, {"frequency_cm-1": 69, "symmetry": "A2", "relative_intensity": null, "raman_active": true, "kinetic_energy": "Y 86%"}, {"frequency_cm-1": 72, "symmetry": "B2 (∥ b)", "relative_intensity": 8, "raman_active": true, "kinetic_energy": "Y 71%, S 23%"}, {"frequency_cm-1": 75, "symmetry": "B2 (∥ b)", "relative_intensity": 1, "raman_active": true, "kinetic_energy": "Y 69%, S 17%"}, {"frequency_cm-1": 76, "symmetry": "B1 (∥ a)", "relative_intensity": 12, "raman_active": true, "kinetic_energy": "Y 71%, S 23%"}, {"frequency_cm-1": 85, "symmetry": "B2 (∥ b)", "relative_intensity": 1, "raman_active": true, "kinetic_energy": "Y 68%, S 18%"}, {"frequency_cm-1": 88, "symmetry": "A2", "relative_intensity": null, "raman_active": true, "kinetic_energy": "Y 71%, S 23%"}, {"frequency_cm-1": 89, "symmetry": "B1 (∥ a)", "relative_intensity": 3, "raman_active": true, "kinetic_energy": "Y 86%"}, {"frequency_cm-1": 92, "symmetry": "A1 (∥ c)", "relative_intensity": 0, "raman_active": true, "kinetic_energy": "Y 64%, Cr 20%"}, {"frequency_cm-1": 93, "symmetry": "B1 (∥ a)", "relative_intensity": 0, "raman_active": true, "kinetic_energy": "Y 92%"}, {"frequency_cm-1": 99, "symmetry": "B2 (∥ b)", "relative_intensity": 0, "raman_active": true, "kinetic_energy": "Y 79%"}, {"frequency_cm-1": 102, "symmetry": "A2", "relative_intensity": null, "raman_active": true, "kinetic_energy": "Y 76%, S 21%"}, {"frequency_cm-1": 103, "symmetry": "A1 (∥ c)", "relative_intensity": 0, "raman_active": true, "kinetic_energy": "Y 65%, Cr 17%, S 17%"}, {"frequency_cm-1": 107, "symmetry": "A1 (∥ c)", "relative_intensity": 0, "raman_active": true, "kinetic_energy": "Y 59%, Cr 31%"}, {"frequency_cm-1": 109, "symmetry": "B1 (∥ a)", "relative_intensity": 2, "raman_active": true, "kinetic_energy": "Y 75%, S 20%"}, {"frequency_cm-1": 111, "symmetry": "A1 (∥ c)", "relative_intensity": 0, "raman_active": true, "kinetic_energy": "Y 44%, Cr 31%, S 24%"}, {"frequency_cm-1": 111, "symmetry": "B2 (∥ b)", "relative_intensity": 0, "raman_active": true, "kinetic_energy": "Y 45%, Cr 41%"}, {"frequency_cm-1": 114, "symmetry": "A2", "relative_intensity": null, "raman_active": true, "kinetic_energy": "Y 69%, S 26%"}, {"frequency_cm-1": 114, "symmetry": "B2 (∥ b)", "relative_intensity": 0, "raman_active": true, "kinetic_energy": "Y 87%"}, {"frequency_cm-1": 117, "symmetry": "A2", "relative_intensity": null, "raman_active": true, "kinetic_energy": "Y 79%"}, {"frequency_cm-1": 119, "symmetry": "B1 (∥ a)", "relative_intensity": 0, "raman_active": true, "kinetic_energy": "Y 77%, Cr 15%"}, {"frequency_cm-1": 121, "symmetry": "A1 (∥ c)", "relative_intensity": 3, "raman_active": true, "kinetic_energy": "Cr 41%, S 32%, Y 26%"}, {"frequency_cm-1": 122, "symmetry": "B2 (∥ b)", "relative_intensity": 0, "raman_active": true, "kinetic_energy": "Y 71%, S 15%"}, {"frequency_cm-1": 124, "symmetry": "A2", "relative_intensity": null, "raman_active": true, "kinetic_energy": "Y 63%, S 23%"}, {"frequency_cm-1": 126, "symmetry": "A1 (∥ c)", "relative_intensity": 1, "raman_active": true, "kinetic_energy": "Y 89%"}, {"frequency_cm-1": 128, "symmetry": "B1 (∥ a)", "relative_intensity": 6, "raman_active": true, "kinetic_energy": "Y 67%, Cr 18%, S 15%"}, {"frequency_cm-1": 130, "symmetry": "B2 (∥ b)", "relative_intensity": 12, "raman_active": true, "kinetic_energy": "Cr 43%, Y 38%, S 18%"}, {"frequency_cm-1": 133, "symmetry": "B1 (∥ a)", "relative_intensity": 3, "raman_active": true, "kinetic_energy": "Y 79%, S 15%"}, {"frequency_cm-1": 133, "symmetry": "B2 (∥ b)", "relative_intensity": 0, "raman_active": true, "kinetic_energy": "Cr 46%, Y 43%"}, {"frequency_cm-1": 134, "symmetry": "A1 (∥ c)", "relative_intensity": 2, "raman_active": true, "kinetic_energy": "Y 51%, Cr 37%"}, {"frequency_cm-1": 145, "symmetry": "A2", "relative_intensity": null, "raman_active": true, "kinetic_energy": "Y 43%, S 35%, Cr 20%"}, {"frequency_cm-1": 147, "symmetry": "B1 (∥ a)", "relative_intensity": 4, "raman_active": true, "kinetic_energy": "S 34%, Cr 34%, Y 32%"}, {"frequency_cm-1": 150, "symmetry": "A1 (∥ c)", "relative_intensity": 0, "raman_active": true, "kinetic_energy": "Y 44%, Cr 33%, S 23%"}, {"frequency_cm-1": 153, "symmetry": "B1 (∥ a)", "relative_intensity": 3, "raman_active": true, "kinetic_energy": "Y 69%, S 24%"}, {"frequency_cm-1": 158, "symmetry": "A2", "relative_intensity": null, "raman_active": true, "kinetic_energy": "Y 53%, S 29%, Cr 17%"}, {"frequency_cm-1": 158, "symmetry": "B2 (∥ b)", "relative_intensity": 4, "raman_active": true, "kinetic_energy": "Cr 55%, S 31%"}, {"frequency_cm-1": 160, "symmetry": "A1 (∥ c)", "relative_intensity": 0, "raman_active": true, "kinetic_energy": "Y 54%, S 24%, Cr 20%"}, {"frequency_cm-1": 160, "symmetry": "B2 (∥ b)", "relative_intensity": 0, "raman_active": true, "kinetic_energy": "Y 69%, S 26%"}, {"frequency_cm-1": 170, "symmetry": "B1 (∥ a)", "relative_intensity": 7, "raman_active": true, "kinetic_energy": "S 75%, Y 24%"}, {"frequency_cm-1": 171, "symmetry": "A1 (∥ c)", "relative_intensity": 1, "raman_active": true, "kinetic_energy": "Y 47%, Cr 26%, S 25%"}, {"frequency_cm-1": 174, "symmetry": "B2 (∥ b)", "relative_intensity": 9, "raman_active": true, "kinetic_energy": "Y 63%, S 25%"}, {"frequency_cm-1": 175, "symmetry": "A2", "relative_intensity": null, "raman_active": true, "kinetic_energy": "S 46%, Cr 30%, Y 24%"}, {"frequency_cm-1": 177, "symmetry": "B1 (∥ a)", "relative_intensity": 0, "raman_active": true, "kinetic_energy": "S 50%, Y 30%, Cr 19%"}, {"frequency_cm-1": 182, "symmetry": "A1 (∥ c)", "relative_intensity": 32, "raman_active": true, "kinetic_energy": "Y 80%, S 18%"}, {"frequency_cm-1": 182, "symmetry": "A2", "relative_intensity": null, "raman_active": true, "kinetic_energy": "S 89%"}, {"frequency_cm-1": 187, "symmetry": "A1 (∥ c)", "relative_intensity": 31, "raman_active": true, "kinetic_energy": "S 74%"}, {"frequency_cm-1": 188, "symmetry": "B2 (∥ b)", "relative_intensity": 31, "raman_active": true, "kinetic_energy": "S 71%, Cr 17%"}, {"frequency_cm-1": 191, "symmetry": "B1 (∥ a)", "relative_intensity": 5, "raman_active": true, "kinetic_energy": "S 72%, Y 17%"}, {"frequency_cm-1": 193, "symmetry": "A2", "relative_intensity": null, "raman_active": true, "kinetic_energy": "S 87%"}, {"frequency_cm-1": 194, "symmetry": "A1 (∥ c)", "relative_intensity": 4, "raman_active": true, "kinetic_energy": "Y 59%, S 37%"}, {"frequency_cm-1": 195, "symmetry": "B1 (∥ a)", "relative_intensity": 1, "raman_active": true, "kinetic_energy": "S 77%, Y 21%"}, {"frequency_cm-1": 199, "symmetry": "B2 (∥ b)", "relative_intensity": 25, "raman_active": true, "kinetic_energy": "Y 50%, S 44%"}, {"frequency_cm-1": 199, "symmetry": "B2 (∥ b)", "relative_intensity": 2, "raman_active": true, "kinetic_energy": "Y 84%"}, {"frequency_cm-1": 200, "symmetry": "A2", "relative_intensity": null, "raman_active": true, "kinetic_energy": "S 78%"}, {"frequency_cm-1": 205, "symmetry": "B1 (∥ a)", "relative_intensity": 100, "raman_active": true, "kinetic_energy": "S 74%, Y 17%"}, {"frequency_cm-1": 205, "symmetry": "B2 (∥ b)", "relative_intensity": 21, "raman_active": true, "kinetic_energy": "Y 69%, S 26%"}, {"frequency_cm-1": 206, "symmetry": "A1 (∥ c)", "relative_intensity": 0, "raman_active": true, "kinetic_energy": "S 67%, Y 31%"}, {"frequency_cm-1": 208, "symmetry": "A2", "relative_intensity": null, "raman_active": true, "kinetic_energy": "S 82%"}, {"frequency_cm-1": 209, "symmetry": "A2", "relative_intensity": null, "raman_active": true, "kinetic_energy": "S 80%, Y 20%"}, {"frequency_cm-1": 210, "symmetry": "B1 (∥ a)", "relative_intensity": 60, "raman_active": true, "kinetic_energy": "S 81%"}, {"frequency_cm-1": 212, "symmetry": "A1 (∥ c)", "relative_intensity": 72, "raman_active": true, "kinetic_energy": "S 73%, Y 20%"}, {"frequency_cm-1": 215, "symmetry": "A1 (∥ c)", "relative_intensity": 92, "raman_active": true, "kinetic_energy": "S 76%, Y 18%"}, {"frequency_cm-1": 216, "symmetry": "B2 (∥ b)", "relative_intensity": 9, "raman_active": true, "kinetic_energy": "S 65%, Y 31%"}, {"frequency_cm-1": 217, "symmetry": "A1 (∥ c)", "relative_intensity": 5, "raman_active": true, "kinetic_energy": "S 73%, Y 18%"}, {"frequency_cm-1": 219, "symmetry": "B2 (∥ b)", "relative_intensity": 29, "raman_active": true, "kinetic_energy": "S 56%, Y 40%"}, {"frequency_cm-1": 219, "symmetry": "B1 (∥ a)", "relative_intensity": 35, "raman_active": true, "kinetic_energy": "S 79%"}, {"frequency_cm-1": 221, "symmetry": "A1 (∥ c)", "relative_intensity": 0, "raman_active": true, "kinetic_energy": "S 73%, Y 25%"}, {"frequency_cm-1": 221, "symmetry": "B2 (∥ b)", "relative_intensity": 67, "raman_active": true, "kinetic_energy": "S 62%, Y 36%"}, {"frequency_cm-1": 223, "symmetry": "A2", "relative_intensity": null, "raman_active": true, "kinetic_energy": "S 76%, Y 24%"}, {"frequency_cm-1": 225, "symmetry": "A2", "relative_intensity": null, "raman_active": true, "kinetic_energy": "S 85%"}, {"frequency_cm-1": 225, "symmetry": "B1 (∥ a)", "relative_intensity": 4, "raman_active": true, "kinetic_energy": "S 81%"}, {"frequency_cm-1": 226, "symmetry": "B2 (∥ b)", "relative_intensity": 11, "raman_active": true, "kinetic_energy": "S 52%, Y 41%"}, {"frequency_cm-1": 227, "symmetry": "A1 (∥ c)", "relative_intensity": 2, "raman_active": true, "kinetic_energy": "S 61%, Y 34%"}, {"frequency_cm-1": 229, "symmetry": "A1 (∥ c)", "relative_intensity": 0, "raman_active": true, "kinetic_energy": "S 73%, Y 26%"}, {"frequency_cm-1": 229, "symmetry": "B2 (∥ b)", "relative_intensity": 19, "raman_active": true, "kinetic_energy": "S 77%, Y 20%"}, {"frequency_cm-1": 233, "symmetry": "A1 (∥ c)", "relative_intensity": 0, "raman_active": true, "kinetic_energy": "S 78%"}, {"frequency_cm-1": 235, "symmetry": "A2", "relative_intensity": null, "raman_active": true, "kinetic_energy": "S 71%, Y 21%"}, {"frequency_cm-1": 239, "symmetry": "B1 (∥ a)", "relative_intensity": 3, "raman_active": true, "kinetic_energy": "S 89%"}, {"frequency_cm-1": 239, "symmetry": "B2 (∥ b)", "relative_intensity": 0, "raman_active": true, "kinetic_energy": "S 78%, Y 18%"}, {"frequency_cm-1": 240, "symmetry": "A1 (∥ c)", "relative_intensity": 0, "raman_active": true, "kinetic_energy": "Y 75%, S 24%"}, {"frequency_cm-1": 244, "symmetry": "B2 (∥ b)", "relative_intensity": 0, "raman_active": true, "kinetic_energy": "S 83%"}, {"frequency_cm-1": 246, "symmetry": "B1 (∥ a)", "relative_intensity": 4, "raman_active": true, "kinetic_energy": "S 89%"}, {"frequency_cm-1": 250, "symmetry": "A2", "relative_intensity": null, "raman_active": true, "kinetic_energy": "S 80%, Y 16%"}, {"frequency_cm-1": 250, "symmetry": "A1 (∥ c)", "relative_intensity": 0, "raman_active": true, "kinetic_energy": "S 86%"}, {"frequency_cm-1": 250, "symmetry": "B2 (∥ b)", "relative_intensity": 0, "raman_active": true, "kinetic_energy": "S 88%"}, {"frequency_cm-1": 256, "symmetry": "B2 (∥ b)", "relative_intensity": 3, "raman_active": true, "kinetic_energy": "S 91%"}, {"frequency_cm-1": 256, "symmetry": "A2", "relative_intensity": null, "raman_active": true, "kinetic_energy": "S 88%"}, {"frequency_cm-1": 259, "symmetry": "A1 (∥ c)", "relative_intensity": 0, "raman_active": true, "kinetic_energy": "S 89%"}, {"frequency_cm-1": 259, "symmetry": "A1 (∥ c)", "relative_intensity": 0, "raman_active": true, "kinetic_energy": "S 94%"}, {"frequency_cm-1": 260, "symmetry": "B2 (∥ b)", "relative_intensity": 0, "raman_active": true, "kinetic_energy": "S 82%"}, {"frequency_cm-1": 260, "symmetry": "A2", "relative_intensity": null, "raman_active": true, "kinetic_energy": "S 76%, Y 18%"}, {"frequency_cm-1": 263, "symmetry": "B1 (∥ a)", "relative_intensity": 4, "raman_active": true, "kinetic_energy": "S 91%"}, {"frequency_cm-1": 264, "symmetry": "B2 (∥ b)", "relative_intensity": 0, "raman_active": true, "kinetic_energy": "S 66%, Y 23%"}, {"frequency_cm-1": 269, "symmetry": "A1 (∥ c)", "relative_intensity": 11, "raman_active": true, "kinetic_energy": "S 67%, Cr 17%, Y 15%"}, {"frequency_cm-1": 270, "symmetry": "A1 (∥ c)", "relative_intensity": 10, "raman_active": true, "kinetic_energy": "S 80%"}, {"frequency_cm-1": 271, "symmetry": "B1 (∥ a)", "relative_intensity": 2, "raman_active": true, "kinetic_energy": "S 93%"}, {"frequency_cm-1": 271, "symmetry": "B2 (∥ b)", "relative_intensity": 3, "raman_active": true, "kinetic_energy": "S 83%"}, {"frequency_cm-1": 272, "symmetry": "A2", "relative_intensity": null, "raman_active": true, "kinetic_energy": "S 80%, Y 16%"}, {"frequency_cm-1": 275, "symmetry": "A2", "relative_intensity": null, "raman_active": true, "kinetic_energy": "S 92%"}, {"frequency_cm-1": 281, "symmetry": "A1 (∥ c)", "relative_intensity": 2, "raman_active": true, "kinetic_energy": "S 89%"}, {"frequency_cm-1": 281, "symmetry": "B2 (∥ b)", "relative_intensity": 1, "raman_active": true, "kinetic_energy": "S 88%"}, {"frequency_cm-1": 282, "symmetry": "A1 (∥ c)", "relative_intensity": 0, "raman_active": true, "kinetic_energy": "S 84%"}, {"frequency_cm-1": 282, "symmetry": "B1 (∥ a)", "relative_intensity": 0, "raman_active": true, "kinetic_energy": "S 90%"}, {"frequency_cm-1": 283, "symmetry": "A2", "relative_intensity": null, "raman_active": true, "kinetic_energy": "S 76%"}, {"frequency_cm-1": 284, "symmetry": "A1 (∥ c)", "relative_intensity": 0, "raman_active": true, "kinetic_energy": "S 80%"}, {"frequency_cm-1": 286, "symmetry": "B1 (∥ a)", "relative_intensity": 12, "raman_active": true, "kinetic_energy": "S 77%, Cr 20%"}, {"frequency_cm-1": 290, "symmetry": "A2", "relative_intensity": null, "raman_active": true, "kinetic_energy": "S 80%"}, {"frequency_cm-1": 292, "symmetry": "B2 (∥ b)", "relative_intensity": 2, "raman_active": true, "kinetic_energy": "S 89%"}, {"frequency_cm-1": 297, "symmetry": "A1 (∥ c)", "relative_intensity": 9, "raman_active": true, "kinetic_energy": "S 82%"}, {"frequency_cm-1": 298, "symmetry": "B1 (∥ a)", "relative_intensity": 2, "raman_active": true, "kinetic_energy": "S 93%"}, {"frequency_cm-1": 300, "symmetry": "B2 (∥ b)", "relative_intensity": 1, "raman_active": true, "kinetic_energy": "S 90%"}, {"frequency_cm-1": 301, "symmetry": "B2 (∥ b)", "relative_intensity": 0, "raman_active": true, "kinetic_energy": "S 93%"}, {"frequency_cm-1": 302, "symmetry": "B1 (∥ a)", "relative_intensity": 2, "raman_active": true, "kinetic_energy": "S 93%"}, {"frequency_cm-1": 302, "symmetry": "A1 (∥ c)", "relative_intensity": 0, "raman_active": true, "kinetic_energy": "S 75%"}, {"frequency_cm-1": 304, "symmetry": "B2 (∥ b)", "relative_intensity": 1, "raman_active": true, "kinetic_energy": "S 88%"}, {"frequency_cm-1": 310, "symmetry": "B2 (∥ b)", "relative_intensity": 6, "raman_active": true, "kinetic_energy": "S 71%, Cr 24%"}, {"frequency_cm-1": 316, "symmetry": "A1 (∥ c)", "relative_intensity": 0, "raman_active": true, "kinetic_energy": "S 82%"}, {"frequency_cm-1": 320, "symmetry": "B2 (∥ b)", "relative_intensity": 0, "raman_active": true, "kinetic_energy": "S 76%, Y 23%"}, {"frequency_cm-1": 327, "symmetry": "A1 (∥ c)", "relative_intensity": 4, "raman_active": true, "kinetic_energy": "S 64%, Cr 18%, Y 16%"}, {"frequency_cm-1": 332, "symmetry": "B2 (∥ b)", "relative_intensity": 0, "raman_active": true, "kinetic_energy": "S 71%, Y 19%"}, {"frequency_cm-1": 411, "symmetry": "B1 (∥ a)", "relative_intensity": 3, "raman_active": true, "kinetic_energy": "O 88%", "motion": "stretches Y–O"}, {"frequency_cm-1": 414, "symmetry": "A1 (∥ c)", "relative_intensity": 12, "raman_active": true, "kinetic_energy": "O 88%", "motion": "stretches Y–O"}, {"frequency_cm-1": 414, "symmetry": "B1 (∥ a)", "relative_intensity": 65, "raman_active": true, "kinetic_energy": "O 87%", "motion": "stretches Y–O"}, {"frequency_cm-1": 416, "symmetry": "B2 (∥ b)", "relative_intensity": 38, "raman_active": true, "kinetic_energy": "O 87%", "motion": "stretches Y–O"}, {"frequency_cm-1": 419, "symmetry": "A2", "relative_intensity": null, "raman_active": true, "kinetic_energy": "O 87%", "motion": "stretches Y–O"}, {"frequency_cm-1": 424, "symmetry": "A2", "relative_intensity": null, "raman_active": true, "kinetic_energy": "O 85%", "motion": "stretches Y–O"}, {"frequency_cm-1": 426, "symmetry": "A1 (∥ c)", "relative_intensity": 33, "raman_active": true, "kinetic_energy": "O 91%", "motion": "stretches Y–O"}, {"frequency_cm-1": 427, "symmetry": "B2 (∥ b)", "relative_intensity": 0, "raman_active": true, "kinetic_energy": "O 92%", "motion": "stretches Y–O"}, {"frequency_cm-1": 440, "symmetry": "B2 (∥ b)", "relative_intensity": 28, "raman_active": true, "kinetic_energy": "O 91%", "motion": "stretches Y–O"}, {"frequency_cm-1": 440, "symmetry": "A1 (∥ c)", "relative_intensity": 7, "raman_active": true, "kinetic_energy": "O 93%", "motion": "stretches Y–O"}, {"frequency_cm-1": 443, "symmetry": "A1 (∥ c)", "relative_intensity": 35, "raman_active": true, "kinetic_energy": "O 91%", "motion": "stretches Y–O"}, {"frequency_cm-1": 460, "symmetry": "B2 (∥ b)", "relative_intensity": 2, "raman_active": true, "kinetic_energy": "O 85%", "motion": "stretches Y–O"}]}}, "ground_state": {"method": "r²SCAN", "program": "dft", "energy_above_hull_meV_per_atom": 60, "magnetic_order": "ferrimagnetic"}, "notes_on_the_results": {"notes": ["The second strongest line, at 215 cm⁻¹, is 92% as strong as the strongest, so a small error could make them change places. No line or strength counts as a value, since the structure is unstable.", "The Born charges, as means over directions and each element's atoms, are 4.11 for Y, 1.72 for Cr, −3.25 for O and −2.49 for S. A line's dipole needn't follow from the mean Born charges, since their principal values run from 1.14 to 2.74 for Cr and from −3.00 to −1.98 for S.", "An imaginary frequency means that in r²SCAN the crystal would distort along that vibration. Moving the atoms along the vibration at 56i cm⁻¹ would lower the space group to P2_1.", "The remaining notes are on the crystal's structure and ground state.", "The crystal's relaxation began in space group P6_3mc with 24 atoms in the primitive cell, and didn't keep that symmetry.", "Its opposed Cr moments are equal, as in an antiferromagnet, and it counts as ferrimagnetic only because no symmetry relates their sites.", "Against the structure on which the magnetic orders were first compared, the lowest one's relaxation shifts atoms by up to 0.30 Å.", "Without a U, the gap in r²SCAN of a compound with moments on an open d shell can be several times too narrow."]}, "run_times": {"this_property": ["r²SCAN finite-difference Γ-point phonons with their ground state (48 atoms, 40 k-points, spin-polarised): 92 min on 16 vCPUs (AMD EPYC).", "r²SCAN single point with Berry-phase polarisation, 85 runs (48 atoms, 72 k-points, spin-polarised): 1.8 to 4.0 min each on 16 vCPUs, summing to 4.1 h.", "HSE06 single point (48 atoms, 12 k-points, spin-polarised): 3.5 min on 16 vCPUs (AMD EPYC).", "HSE06 DFPT permittivity and Born charges with their ground state (48 atoms, 12 k-points, further k-points of its own for the field's response, spin-polarised): 28 min on 32 vCPUs (AMD EPYC).", "Together these used 106 vCPU-hours."]}}